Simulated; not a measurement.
{"formula": "CeAg2CuCl8", "space_group": "P-1", "property": "magnetic ground state among collinear orders", "method": {"name": "r²SCAN+rVV10", "program": "dft", "known_error": "On insulators without a U in our tests, it told rightly whether a magnet has a net moment or is an antiferromagnet in 124 of 135, missed measured ordered moments by 0.4 μB on average, and gave an order to 9 of 22 that really have none. Its competing phases and elements may have used any of our builds. Put on one zero, their energies agreed within 0.13 meV per atom in nine of ten, but about one magnetic run in fifty ended in another state."}, "notes": ["The moments are spins alone, and a site's is that within a sphere whose radius is about 0.4 of its atom's shortest bond.", "A label such as Cl1 counts that element's sites, in the structure's order.", "r²SCAN binds monovalent Cu in halides too weakly against divalent Cu and the metal, by 0.3 to 0.5 eV for each Cu atom in our tests against measurement. So it makes the real CuCl, CuBr and CuI unstable, and halides with less Cu too stable.", "Without a U, the gap in r²SCAN+rVV10 of a compound with moments on an open d shell can be several times too narrow."], "caution": "Some of these results are doubtful; see the notes after them.", "values": {"magnetic_order": "antiferromagnetic", "kind_of_order_is_decided_in_this_method": true, "net_moment_μB_per_formula_unit": 0.0, "site_moments_μB": {"Cu": [0.5, -0.5], "Cl1": [0.06, -0.06], "Cl4": [0.06, -0.06]}, "list_of_orders": [{"order": "the ground state's order (spins opposed in all of the Cu–Cu pairs at 6.04 Å, none at 6.28 Å and none at 7.63 Å)", "energy_meV_per_magnetic_atom": -13.4}, {"order": "spins opposed in none of the Cu–Cu pairs at 6.04 Å, all at 6.28 Å and none at 7.63 Å", "energy_meV_per_magnetic_atom": -13.3}, {"order": "spins opposed in none of the Cu–Cu pairs at 6.04 Å, all at 6.28 Å and all at 7.63 Å", "energy_meV_per_magnetic_atom": -12.2}, {"order": "spins opposed in all of the Cu–Cu pairs at 6.04 Å, none at 6.28 Å and all at 7.63 Å", "energy_meV_per_magnetic_atom": -11.8}, {"order": "parallel spins", "energy_meV_per_magnetic_atom": 0}]}, "structure": {"cell": {"a": 6.037, "b": 6.283, "c": 7.629, "alpha": 87.63, "beta": 87.83, "gamma": 86.25}, "sites": [["Ag", "2i", 0.5083, 0.5123, 0.7236], ["Ce", "1a", 0, 0, 0], ["Cu", "1b", 0, 0, 0.5], ["Cl", "2i", 0.2213, 0.1456, 0.2694], ["Cl", "2i", 0.2572, 0.1613, 0.7541], ["Cl", "2i", 0.2567, 0.6481, 0.0037], ["Cl", "2i", 0.2266, 0.691, 0.5033]], "relaxed_in": "r²SCAN+rVV10", "starting_structure": "a calculated one from the Alexandria database"}, "ground_state": {"method": "r²SCAN+rVV10", "program": "dft", "energy_above_hull_meV_per_atom": 42}, "notes_on_the_results": {"notes": ["By their coarse meshes of k-points, the list's energies can be several meV off.", "The crystal's relaxation moved far from the starting structure.", "Spins are opposed in all of the Cu–Cu pairs at 6.04 Å and in none at 6.28 Å. The spins form alternating (100) layers, 6.0 Å apart. With its spins parallel, the net moment is 1.00 μB per formula unit, which counts the spin outside the spheres too.", "This is the lowest state found from 13 collinear starts. The list's distances and energies, per Cu, are from rougher runs with fewer k-points, on the structure relaxed from parallel spins. With the full k-points, and relaxed only where that promised a gain, this state lies 12.8 meV per Cu below parallel spins. Relaxing this order promised next to no gain, so its structure is the one to which the parallel start relaxed. The list leaves out further states, from −2.1 up."]}}